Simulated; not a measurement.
{"formula": "MgWO4", "space_group": "P2/c", "property": "point defect", "of": {"defect": "Mg on W's site"}, "method": {"name": "DD-RSH-CAM supercell at one k-point, with the atoms held where r²SCAN left them after a search in PBEsol, and corrected for its size", "program": "VASP 6.6.1, with our DFT code for the band gap and the permittivities, and pydefect 0.10.1 for the correction", "known_error": "This sort of defect wasn't checked systematically, but donors' levels deeper than 0.1 eV were 0.4 eV from measured ones on average, and anion vacancies' 0.2 eV."}, "notes": ["Charges from +4 to −4 were calculated, in a supercell of 96 atoms whose images lie 11.0 Å apart. There, at one mean-value k-point, away from Γ, VASP relaxed 35 defect structures with PBEsol, and then, with r²SCAN, the best at each charge that the defect held. A relaxation stops, often at its first step in the second functional, once it is predicted to gain under 4 meV more in the first or 8 meV in the second, and that gain is counted. One that runs out of steps may have up to 50 meV left. The size correction (after Kumagai and Oba) uses a static permittivity of 10.9 to 18.2 by axis.", "Each charge's spin was chosen in PBEsol, at a k-point that splits degenerate levels, so a higher one may be the true one. Only the nearest neighbours are listed, so longer bonds may be left out.", "The remaining notes are on the crystal's structure and ground state.", "In a wide-gap oxide of Ti, V, Nb, Ta, Mo or W, the gap in r²SCAN is typically 0 to 15% below the measured edge of absorption, by our tests."], "caution": "Some of these results are doubtful; see the notes after them.", "structure": {"cell": {"a": 4.685, "b": 5.687, "c": 4.923, "beta": 90.5}, "sites": [["Mg", "2e", 0, 0.1713, 0.25], ["W", "2f", 0.5, 0.6827, 0.25], ["O", "4g", 0.243, 0.1229, 0.5995], ["O", "4g", 0.284, 0.3926, 0.0633]], "relaxed_in": "r²SCAN", "starting_structure": "a measured one from the Crystallography Open Database"}, "values": {"host_band_gap_eV": 6.16, "stable_charges": null, "transition_levels": [{"charges": "+4/+3", "above_valence_band_eV": 1.75, "below_conduction_band_eV": 4.41}, {"charges": "+3/+1", "above_valence_band_eV": 1.98, "below_conduction_band_eV": 4.18}, {"charges": "+1/-1", "above_valence_band_eV": null, "below_conduction_band_eV": null}, {"charges": "-1/-2", "above_valence_band_eV": 2.6, "below_conduction_band_eV": 3.57}, {"charges": "-2/-4", "above_valence_band_eV": 4.78, "below_conduction_band_eV": 1.38}]}, "ground_state": {"method": "r²SCAN", "program": "our DFT code", "energy_above_hull_meV_per_atom": 0, "magnetic_order": "none"}, "notes_on_the_results": {"notes": ["VASP then ran DD-RSH-CAM on nine of the defect's structures and on the perfect cell, with the atoms held. Those are the states that were stable in r²SCAN or might become so, and the hybrid hasn't tested any other charge. The valence-band top is the perfect cell's highest level, moved by r²SCAN's step from its k-point to the true top, and the gap of 6.2 eV is DD-RSH-CAM's by our DFT code. These values leave out spin–orbit coupling, which narrows the ground state's gap by 0.02 eV. DD-RSH-CAM's share of exact exchange falls from 100% at short range to 24% at long range, which is the inverse of the crystal's electronic permittivity, and is half way between at 0.3 Å. Where a band edge is made of d levels whose shell isn't full, DD-RSH-CAM's gap can be far too wide: by 1 to 3 eV in the monoxides from MnO to NiO (Liu et al., 2020, J. Phys.: Condens. Matter 32, 015502). In our tests it is 0.7 eV too wide in TiO₂, whose shell is empty, and in LiCoO₂, whose cobalt has no moment, it is 6.5 eV where HSE06 gives 4.2.", "At a charge of 0 it was run only without spin, between two states that have spin. So a lower state there may have been missed, and the level that skips it isn't settled.", "As the Fermi level rises through the gap, the defect's charge seems to go from +4 to +3, then +1, then −1, then −2, then −4. (+4/+3) lies 1.75 eV above the valence-band top and 4.41 eV below the conduction-band bottom. (+3/+1) lies 1.98 eV above the valence-band top and 4.18 eV below the conduction-band bottom. It takes more than one electron at once (negative U), and there the charge +2 lies 0.13 eV higher. (+1/−1) isn't settled, and came out 2.53 eV above the valence-band top and 3.64 eV below the conduction-band bottom. It takes more than one electron at once (negative U), and there the charge 0 lies 0.20 eV higher. (−1/−2) lies 2.60 eV above the valence-band top and 3.57 eV below the conduction-band bottom. (−2/−4) lies 4.78 eV above the valence-band top and 1.38 eV below the conduction-band bottom. It takes more than one electron at once (negative U), and there the charge −3 lies 0.29 eV higher.", "Counting from the valence-band top, the study from r²SCAN's energies, in HSE06's gap of 4.8 eV, has (+4/+3) at 0.85 eV; (+3/+1) at 0.97 eV; (+1/0) at 1.55 eV; (0/−1) at 1.64 eV; (−1/−2) at 1.94 eV; (−2/−3) at 3.29 eV; (−3/−4) at 3.68 eV. That puts (+4/+3) 4.00 eV, (+3/+1) 3.88 eV, (+1/0) 3.30 eV, (0/−1) 3.21 eV, (−1/−2) 2.90 eV, (−2/−3) 1.56 eV and (−3/−4) 1.17 eV below HSE06's conduction-band bottom.", "At a charge of −4, it has 6 O at 1.91 to 2.32 Å, where W had 6 O at 1.79 to 2.14 Å. At a charge of −2, with two unpaired electrons and 89% of the atoms' spin on two O, it has 6 O at 2.02 to 2.12 Å, where W had 6 O at 1.79 to 2.14 Å. At a charge of −1, with one unpaired electron and 68% of the atoms' spin on one O, it has 6 O at 1.93 to 2.11 Å, where W had 6 O at 1.79 to 2.14 Å, and lies 0.5 Å off the site, and one O atom has moved 1.5 Å off its site. At a charge of +1, with one unpaired electron and 79% of the atoms' spin on one O, it has 6 O at 1.96 to 2.22 Å, where W had 6 O at 1.79 to 2.14 Å, and lies 0.4 Å off the site, and one O atom has moved 1.6 Å off its site. At a charge of +3, with one unpaired electron and 69% of the atoms' spin on one O, it has 6 O at 2.00 to 2.20 Å, where W had 6 O at 1.79 to 2.14 Å, and 4 O atoms have moved 0.6 to 0.8 Å off their sites.", "At a charge of 0, DD-RSH-CAM leaves a force of 2.2 eV/Å, net of any in the perfect cell, on an atom of a localised state that misses being stable by 0.20 eV, so that state might gain up to some tenths of an eV by relaxing.", "In the study in r²SCAN, the last hole at a charge of +4 is bound hardly more deeply, if at all, than one that traps itself in the perfect crystal, which gains 0.71 eV with its self-interaction avoided. So it may belong or pass to the host, and that charge may not be stable.", "The remaining notes are on the crystal's structure and ground state.", "Only estimates put some other structures of this formula higher, so one may still be lower. They rest partly on a stored DFT result in our DFT code's r²SCAN, and partly on a structure that a learned potential relaxed, and DFT didn't."]}, "run_times": {"this_property": ["Our DFT code, r²SCAN DFPT permittivity and Born charges with their ground state (12 atoms, 72 k-points, further k-points of its own for the field's response): 17 s on 4 vCPUs (Intel Xeon 6975P-C).", "Our DFT code, RPA@r²SCAN dielectric matrix at one q-point with its ground state (12 atoms, 4 k-points, 1,177 empty bands, 150 eV screening cutoff): 17 s on 16 vCPUs (AMD EPYC).", "Our DFT code, DD-RSH-CAM single point (12 atoms, 48 k-points): 25 s on 16 vCPUs (AMD EPYC).", "Our DFT code, DD-RSH-CAM's screened stand-in single point with band energies (12 atoms, 48 k-points, bands at 4 k-points): 41 s on 16 vCPUs (AMD EPYC).", "Our DFT code, r²SCAN single point (12 atoms, 72 k-points): 5 s on 4 vCPUs (AMD EPYC).", "Our DFT code, HSE06 single point with band energies (12 atoms, 48 k-points, bands at 4 k-points): 36 s on 16 vCPUs (AMD EPYC).", "Our DFT code, r²SCAN single point with band energies (12 atoms, 160 k-points, bands at 4 k-points): 8 s on 4 vCPUs (AMD EPYC).", "Our DFT code, r²SCAN DFPT Γ-point phonons, permittivity and Born charges with their ground state (12 atoms, 72 k-points, further k-points of its own for the field's response): 18 s on 16 vCPUs (AMD EPYC).", "pydefect, finite-size charge corrections, 46 runs: 2 to 4 s each on 4 vCPUs, summing to 2.1 min.", "Its runs, timed or not, include those on the perfect crystal, and the semilocal search for the defect's structures."]}}